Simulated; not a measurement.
{"material": "monolayer GeS on TiTe₂", "family": "contacts to monolayer semiconductors", "design": {"channel": "GeS", "contact": "TiTe2", "face": null}, "system": "monolayer GeS on TiTe₂", "channel": "GeS", "contact": "TiTe₂", "contact_structure": "1T", "contact_face": "(0001)", "method": "One unstrained sheet on a slab of the contact, relaxed in r²SCAN+rVV10 by our DFT code, with 0.1 eV of Gaussian smearing, from a structure that the learned potential PET-MAD had chosen and relaxed. The free sheet's HSE06 band edges, with spin–orbit shifts from r²SCAN in VASP, are placed by the electrostatic potential at the sheet's innermost atoms. The values are the cells' weighted mean.", "check_against_measurements": {"summary": "Against published spectra of 18 monolayers on clean conductors (such as those of Bruix et al.), hole barriers were 0.20 eV off (root mean square, and 0.64 at worst), and the change from one channel to another 0.13 eV off, while three monolayer transistors' electron barriers (Xing et al. and Liu et al.) were 0.16 to 0.63 eV under the calculated ones. The change from one contact to another is much less sure: in those spectra it was 0.23 eV off, no better than predicting no change (0.20), and in devices, mostly of thicker flakes that were calculated as one sheet, it was 0.34 eV off against 0.42, a gain that rests on one laboratory's series, with only 5 of 14 large calculated changes measured at half their size or more. One more measured contact gave no result, as its relaxation didn't settle. A later comparison, with one spectrum each of MoSSe, WSSe, PtTe₂, phosphorene, arsenene and PbI₂ (such as that of Sakano et al.), was worse: their hole barriers were 0.38 eV off (0.73 for phosphorene), and a change of channel 0.41 eV, against 0.73 for predicting none. Beyond those, only the dichalcogenides of Mo and W, PtSe₂, InSe and GaSe were compared. The other properties, the metallic compounds and most of the other contacts weren't.", "properties": {"electron barrier": {"bar": "missed, with an error of 0.23 eV in a change of contact in spectra, against 0.20 for predicting no change, though it met the bar in devices and, over all the spectra, for a change of channel", "least_change_taken_as_resolved": "0.45 eV"}, "hole barrier": {"bar": "missed, with an error of 0.23 eV in a change of contact in spectra, against 0.20 for predicting no change, though it met the bar in devices and, over all the spectra, for a change of channel", "least_change_taken_as_resolved": "0.45 eV"}}, "failed": {"a barrier's change between two contacts, against spectra": "an error in a change of 0.23 eV, against a bar of 0.40 and 0.20 for predicting no change, though it beat that against devices"}}, "limits": "This is an ideal, clean and static contact to an undoped sheet, unlike a metal that is evaporated straight onto one. The free sheet's edges are moved rigidly, which leaves out the contact's screening of the gap and the mixing of their states. Barriers read from transistors can be far lower. Only pure Fe, Co and Ni have spin, and no charge density wave is looked for, though a contact's free top layer can relax into one. The sheet can shift one thin slab's work function by up to about 0.3 eV.", "definitions": "The electron barrier is the sheet's conduction edge less the Fermi level, and the hole barrier the Fermi level less its valence edge. The spacing is between the two facing planes of atoms. The work of separation parts the two without letting either relax.", "free_sheet": {"structure": "puckered", "lattice_A": [3.532, 4.607], "ionisation_energy_eV": 5.555, "electron_affinity_eV": 3.155}, "values": {"electron_barrier_eV": 1.778, "hole_barrier_eV": 0.622, "work_function_of_slab_underside_eV": 5.021, "vacuum_level_change_on_adding_sheet_eV": -0.048, "rigid_work_of_separation_J_per_m2": 0.312, "spacing_between_outer_planes_A": 3.321}, "cells": [{"contact_thickness": "2 layers", "contact_strains": [0.0242, -0.0144], "area_A2": 162.73, "weight": 0.614, "values": {"electron_barrier_eV": 1.79, "hole_barrier_eV": 0.609, "work_function_of_slab_underside_eV": 5.038, "vacuum_level_change_on_adding_sheet_eV": -0.052, "rigid_work_of_separation_J_per_m2": 0.311, "spacing_between_outer_planes_A": 3.317}, "largest_force_eV_per_A": 0.01, "structure_from_learned_potential": {"cell_A": [[3.532, 9.213, 0.0], [-14.13, 9.213, 0.0], [0.0, 0.0, 30.215]], "symbols": ["Ge", "Ge", "S", "S", "Ge", "Ge", "S", "S", "Ge", "Ge", "S", "S", "Ge", "Ge", "S", "S", "Ge", "Ge", "S", "S", "Ge", "Ge", "S", "S", "Ge", "Ge", "S", "S", "Ge", "Ge", "S", "S", "Ge", "Ge", "S", "S", "Ge", "Ge", "S", "S", "Te", "Te", "Te", "Te", "Te", "Te", "Te", "Te", "Te", "Te", "Te", "Te", "Te", "Ti", "Ti", "Ti", "Ti", "Ti", "Ti", "Ti", "Ti", "Ti", "Ti", "Ti", "Ti", "Ti", "Te", "Te", "Te", "Te", "Te", "Te", "Te", "Te", "Te", "Te", "Te", "Te", "Te", "Te", "Te", "Te", "Te", "Te", "Te", "Te", "Te", "Te", "Te", "Te", "Te", "Te", "Ti", "Ti", "Ti", "Ti", "Ti", "Ti", "Ti", "Ti", "Ti", "Ti", "Ti", "Ti", "Ti", "Te", "Te", "Te", "Te", "Te", "Te", "Te", "Te", "Te", "Te", "Te", "Te", "Te"], "positions_A": [[-12.182, 17.459, 20.397], [-10.36, 19.83, 23.012], [-12.126, 18.225, 22.692], [-10.377, 20.561, 20.718], [-12.139, 22.206, 20.554], [-10.339, 24.416, 23.161], [-12.119, 22.811, 22.908], [-10.39, 25.05, 20.835], [-8.563, 12.869, 20.396], [-6.869, 15.23, 23.044], [-8.605, 13.603, 22.708], [-6.835, 15.88, 20.718], [-8.61, 17.484, 20.364], [-6.841, 19.82, 23.016], [-8.606, 18.22, 22.666], [-6.829, 20.504, 20.708], [-8.585, 22.154, 20.443], [-6.827, 24.43, 23.046], [-8.58, 22.807, 22.788], [-6.859, 25.096, 20.722], [-5.045, 12.892, 20.511], [-3.334, 15.235, 23.153], [-5.09, 13.615, 22.811], [-3.292, 15.853, 20.822], [-5.043, 17.474, 20.418], [-3.312, 19.797, 23.092], [-5.081, 18.2, 22.721], [-3.272, 20.475, 20.789], [-1.556, 8.224, 20.481], [0.246, 10.606, 23.078], [-1.521, 8.991, 22.775], [0.224, 11.363, 20.792], [-1.55, 12.974, 20.6], [0.24, 15.217, 23.215], [-1.548, 13.618, 22.93], [0.227, 15.827, 20.883], [-1.517, 17.451, 20.486], [0.237, 19.794, 23.136], [-1.535, 18.192, 22.788], [0.256, 20.514, 20.846], [-10.339, 8.58, 17.111], [-11.704, 12.112, 17.108], [-5.186, 4.315, 17.103], [-6.542, 7.869, 17.115], [-7.905, 11.421, 17.111], [-9.246, 14.966, 17.11], [-0.008, 0.062, 17.12], [-1.378, 3.599, 17.11], [-2.732, 7.158, 17.118], [-4.108, 10.707, 17.116], [-5.456, 14.259, 17.1], [1.085, 6.451, 17.118], [-0.291, 9.982, 17.123], [-8.256, 9.265, 15.411], [-9.61, 12.818, 15.415], [-3.094, 5.0, 15.422], [-4.454, 8.553, 15.419], [-5.808, 12.101, 15.41], [-7.168, 15.642, 15.401], [-12.063, 9.962, 15.406], [0.713, 4.303, 15.422], [-0.645, 7.837, 15.418], [-2.01, 11.364, 15.42], [-6.901, 5.714, 15.41], [-10.965, 16.345, 15.408], [-1.741, 1.438, 15.42], [-9.969, 10.672, 13.711], [-11.334, 14.209, 13.707], [-4.804, 6.414, 13.714], [-6.164, 9.96, 13.708], [-7.526, 13.504, 13.701], [-8.882, 17.048, 13.697], [0.35, 2.162, 13.718], [-1.006, 5.7, 13.715], [-2.363, 9.242, 13.707], [-3.717, 12.791, 13.708], [-8.606, 7.129, 13.703], [1.441, 8.535, 13.703], [-3.45, 2.864, 13.718], [-10.326, 8.505, 10.415], [-11.684, 12.048, 10.415], [-5.163, 4.252, 10.415], [-6.522, 7.796, 10.415], [-7.88, 11.34, 10.415], [-9.239, 14.883, 10.415], [0.0, 0.0, 10.415], [-1.359, 3.544, 10.415], [-2.717, 7.087, 10.415], [-4.076, 10.631, 10.415], [-5.435, 14.174, 10.415], [1.087, 6.378, 10.415], [-0.272, 9.922, 10.415], [-8.242, 9.213, 8.71], [-9.601, 12.757, 8.71], [-3.08, 4.961, 8.71], [-4.438, 8.505, 8.71], [-5.797, 12.048, 8.71], [-7.156, 15.592, 8.71], [-12.047, 9.922, 8.71], [0.725, 4.252, 8.71], [-0.634, 7.796, 8.71], [-1.993, 11.34, 8.71], [-6.884, 5.67, 8.71], [-10.96, 16.301, 8.71], [-1.721, 1.417, 8.71], [-9.963, 10.631, 7.0], [-11.322, 14.174, 7.0], [-4.801, 6.378, 7.0], [-6.159, 9.922, 7.0], [-7.518, 13.466, 7.0], [-8.876, 17.009, 7.0], [0.362, 2.126, 7.0], [-0.996, 5.67, 7.0], [-2.355, 9.213, 7.0], [-3.714, 12.757, 7.0], [-8.605, 7.087, 7.0], [1.449, 8.505, 7.0], [-3.442, 2.835, 7.0]]}, "structure_after_dft": {"cell_A": [[3.532, 9.213, 0.0], [-14.13, 9.213, 0.0], [0.0, 0.0, 30.215]], "symbols": ["Ge", "Ge", "S", "S", "Ge", "Ge", "S", "S", "Ge", "Ge", "S", "S", "Ge", "Ge", "S", "S", "Ge", "Ge", "S", "S", "Ge", "Ge", "S", "S", "Ge", "Ge", "S", "S", "Ge", "Ge", "S", "S", "Ge", "Ge", "S", "S", "Ge", "Ge", "S", "S", "Te", "Te", "Te", "Te", "Te", "Te", "Te", "Te", "Te", "Te", "Te", "Te", "Te", "Ti", "Ti", "Ti", "Ti", "Ti", "Ti", "Ti", "Ti", "Ti", "Ti", "Ti", "Ti", "Ti", "Te", "Te", "Te", "Te", "Te", "Te", "Te", "Te", "Te", "Te", "Te", "Te", "Te", "Te", "Te", "Te", "Te", "Te", "Te", "Te", "Te", "Te", "Te", "Te", "Te", "Te", "Ti", "Ti", "Ti", "Ti", "Ti", "Ti", "Ti", "Ti", "Ti", "Ti", "Ti", "Ti", "Ti", "Te", "Te", "Te", "Te", "Te", "Te", "Te", "Te", "Te", "Te", "Te", "Te", "Te"], "positions_A": [[-12.193, 17.484, 20.368], [-10.346, 19.836, 22.913], [-12.109, 18.217, 22.67], [-10.381, 20.56, 20.609], [-12.158, 22.207, 20.525], [-10.331, 24.412, 23.085], [-12.114, 22.807, 22.88], [-10.403, 25.077, 20.761], [-8.547, 12.879, 20.321], [-6.86, 15.233, 22.932], [-8.601, 13.606, 22.631], [-6.824, 15.889, 20.603], [-8.611, 17.495, 20.301], [-6.835, 19.835, 22.897], [-8.595, 18.224, 22.603], [-6.824, 20.513, 20.578], [-8.592, 22.173, 20.37], [-6.823, 24.426, 22.95], [-8.579, 22.803, 22.719], [-6.864, 25.11, 20.627], [-5.017, 12.865, 20.451], [-3.331, 15.235, 23.062], [-5.087, 13.617, 22.742], [-3.28, 15.859, 20.726], [-5.027, 17.489, 20.357], [-3.317, 19.805, 23.01], [-5.083, 18.205, 22.664], [-3.258, 20.47, 20.695], [-1.57, 8.261, 20.477], [0.258, 10.59, 23.046], [-1.517, 8.979, 22.786], [0.233, 11.332, 20.755], [-1.541, 12.944, 20.587], [0.244, 15.213, 23.156], [-1.545, 13.614, 22.908], [0.224, 15.844, 20.824], [-1.509, 17.475, 20.464], [0.233, 19.781, 23.11], [-1.546, 18.187, 22.774], [0.272, 20.485, 20.813], [-10.348, 8.593, 17.081], [-11.703, 12.115, 17.071], [-5.193, 4.34, 17.113], [-6.56, 7.889, 17.097], [-7.921, 11.418, 17.092], [-9.255, 14.961, 17.099], [-0.003, 0.069, 17.107], [-1.369, 3.609, 17.095], [-2.737, 7.162, 17.12], [-4.116, 10.707, 17.136], [-5.474, 14.275, 17.104], [1.086, 6.442, 17.114], [-0.285, 9.984, 17.14], [-8.263, 9.276, 15.377], [-9.614, 12.822, 15.385], [-3.099, 5.007, 15.421], [-4.456, 8.564, 15.418], [-5.812, 12.115, 15.418], [-7.181, 15.654, 15.387], [-12.069, 9.968, 15.377], [0.711, 4.304, 15.395], [-0.648, 7.847, 15.43], [-2.01, 11.386, 15.446], [-6.911, 5.726, 15.412], [-10.976, 16.356, 15.402], [-1.741, 1.451, 15.421], [-9.975, 10.677, 13.701], [-11.338, 14.219, 13.709], [-4.81, 6.421, 13.738], [-6.157, 9.97, 13.724], [-7.521, 13.505, 13.711], [-8.893, 17.045, 13.699], [0.336, 2.164, 13.716], [-1.016, 5.714, 13.734], [-2.362, 9.255, 13.744], [-3.717, 12.79, 13.74], [-8.61, 7.126, 13.709], [1.43, 8.539, 13.725], [-3.461, 2.866, 13.745], [-10.326, 8.505, 10.466], [-11.684, 12.048, 10.466], [-5.163, 4.252, 10.466], [-6.522, 7.796, 10.466], [-7.88, 11.34, 10.466], [-9.239, 14.883, 10.466], [0.0, 0.0, 10.466], [-1.359, 3.544, 10.466], [-2.717, 7.087, 10.466], [-4.076, 10.631, 10.466], [-5.435, 14.174, 10.466], [1.087, 6.378, 10.466], [-0.272, 9.922, 10.466], [-8.242, 9.213, 8.781], [-9.601, 12.757, 8.781], [-3.08, 4.961, 8.781], [-4.438, 8.505, 8.781], [-5.797, 12.048, 8.781], [-7.156, 15.592, 8.781], [-12.047, 9.922, 8.781], [0.725, 4.252, 8.781], [-0.634, 7.796, 8.781], [-1.993, 11.34, 8.781], [-6.884, 5.67, 8.781], [-10.96, 16.301, 8.781], [-1.721, 1.417, 8.781], [-9.963, 10.631, 7.077], [-11.322, 14.174, 7.077], [-4.801, 6.378, 7.077], [-6.159, 9.922, 7.077], [-7.518, 13.466, 7.077], [-8.876, 17.009, 7.077], [0.362, 2.126, 7.077], [-0.996, 5.67, 7.077], [-2.355, 9.213, 7.077], [-3.714, 12.757, 7.077], [-8.605, 7.087, 7.077], [1.449, 8.505, 7.077], [-3.442, 2.835, 7.077]]}}, {"contact_thickness": "2 layers", "contact_strains": [0.0073, -0.0229], "area_A2": 195.28, "weight": 0.386, "values": {"electron_barrier_eV": 1.758, "hole_barrier_eV": 0.641, "work_function_of_slab_underside_eV": 4.995, "vacuum_level_change_on_adding_sheet_eV": -0.042, "rigid_work_of_separation_J_per_m2": 0.313, "spacing_between_outer_planes_A": 3.328}, "largest_force_eV_per_A": 0.017, "structure_from_learned_potential": {"cell_A": [[3.532, 9.213, 0.0], [-17.662, 9.213, 0.0], [0.0, 0.0, 30.37]], "symbols": ["Ge", "Ge", "S", "S", "Ge", "Ge", "S", "S", "Ge", "Ge", "S", "S", "Ge", "Ge", "S", "S", "Ge", "Ge", "S", "S", "Ge", "Ge", "S", "S", "Ge", "Ge", "S", "S", "Ge", "Ge", "S", "S", "Ge", "Ge", "S", "S", "Ge", "Ge", "S", "S", "Ge", "Ge", "S", "S", "Ge", "Ge", "S", "S", "Te", "Te", "Te", "Te", "Te", "Te", "Te", "Te", "Te", "Te", "Te", "Te", "Te", "Te", "Te", "Te", "Ti", "Ti", "Ti", "Ti", "Ti", "Ti", "Ti", "Ti", "Ti", "Ti", "Ti", "Ti", "Ti", "Ti", "Ti", "Ti", "Te", "Te", "Te", "Te", "Te", "Te", "Te", "Te", "Te", "Te", "Te", "Te", "Te", "Te", "Te", "Te", "Te", "Te", "Te", "Te", "Te", "Te", "Te", "Te", "Te", "Te", "Te", "Te", "Te", "Te", "Te", "Te", "Ti", "Ti", "Ti", "Ti", "Ti", "Ti", "Ti", "Ti", "Ti", "Ti", "Ti", "Ti", "Ti", "Ti", "Ti", "Ti", "Te", "Te", "Te", "Te", "Te", "Te", "Te", "Te", "Te", "Te", "Te", "Te", "Te", "Te", "Te", "Te"], "positions_A": [[-20.496, 15.954, 20.748], [-18.693, 18.168, 23.359], [-20.477, 16.562, 23.094], [-18.731, 18.792, 21.029], [-20.486, 20.402, 20.659], [-18.702, 22.77, 23.274], [-20.468, 21.155, 22.957], [-18.714, 23.517, 20.988], [-16.952, 15.937, 20.665], [-15.16, 18.174, 23.263], [-16.928, 16.556, 23.016], [-15.213, 18.821, 20.936], [-16.989, 20.411, 20.603], [-15.168, 22.786, 23.202], [-16.937, 21.178, 22.897], [-15.198, 23.536, 20.914], [-13.415, 11.234, 20.51], [-11.664, 13.55, 23.185], [-13.426, 11.951, 22.82], [-11.645, 14.234, 20.879], [-13.4, 15.875, 20.572], [-11.65, 18.186, 23.166], [-13.403, 16.563, 22.901], [-11.671, 18.848, 20.839], [-13.457, 20.438, 20.523], [-11.648, 22.779, 23.162], [-13.415, 21.181, 22.826], [-11.661, 23.501, 20.865], [-9.858, 11.221, 20.576], [-8.132, 13.529, 23.26], [-9.9, 11.933, 22.885], [-8.092, 14.203, 20.958], [-9.849, 15.81, 20.56], [-8.149, 18.186, 23.185], [-9.893, 16.564, 22.858], [-8.114, 18.834, 20.858], [-6.36, 6.691, 20.756], [-4.59, 8.969, 23.37], [-6.369, 7.36, 23.074], [-4.582, 9.579, 21.036], [-6.329, 11.2, 20.642], [-4.585, 13.53, 23.307], [-6.355, 11.926, 22.948], [-4.558, 14.237, 21.015], [-6.328, 15.824, 20.658], [-4.623, 18.19, 23.291], [-6.374, 16.566, 22.95], [-4.573, 18.812, 20.959], [-0.021, -0.041, 17.267], [-1.365, 3.41, 17.262], [-5.125, 3.99, 17.251], [-8.877, 4.578, 17.243], [1.063, 6.29, 17.253], [-2.697, 6.869, 17.245], [-6.448, 7.457, 17.228], [-10.189, 8.042, 17.226], [-13.93, 8.606, 17.25], [-0.254, 9.758, 17.263], [-4.019, 10.34, 17.251], [-7.772, 10.916, 17.24], [-11.515, 11.486, 17.244], [-15.267, 12.05, 17.261], [-9.091, 14.371, 17.24], [-12.84, 14.935, 17.244], [0.343, 2.08, 15.542], [-0.987, 5.525, 15.537], [-4.744, 6.104, 15.525], [-8.495, 6.691, 15.511], [1.456, 8.424, 15.546], [-2.303, 9.002, 15.538], [-6.057, 9.58, 15.518], [-9.811, 10.154, 15.506], [-13.567, 10.721, 15.528], [-3.407, 2.662, 15.531], [-3.627, 12.459, 15.521], [-7.38, 13.036, 15.517], [-11.134, 13.604, 15.521], [-14.892, 14.168, 15.535], [-12.238, 7.276, 15.512], [-12.45, 17.065, 15.531], [-1.706, 1.323, 13.808], [-3.029, 4.778, 13.801], [-6.783, 5.358, 13.787], [-10.541, 5.94, 13.783], [-0.6, 7.657, 13.822], [-4.35, 8.235, 13.808], [-8.106, 8.818, 13.789], [-11.868, 9.4, 13.788], [-15.62, 9.97, 13.802], [-1.926, 11.113, 13.802], [-5.68, 11.697, 13.792], [-9.436, 12.279, 13.79], [-13.192, 12.847, 13.802], [0.72, 4.201, 13.811], [-10.764, 15.729, 13.796], [-14.515, 16.298, 13.818], [0.0, 0.0, 10.457], [-1.325, 3.455, 10.457], [-5.078, 4.031, 10.457], [-8.831, 4.607, 10.457], [1.104, 6.334, 10.457], [-2.649, 6.91, 10.457], [-6.403, 7.486, 10.457], [-10.156, 8.062, 10.457], [-13.909, 8.638, 10.457], [-0.221, 9.789, 10.457], [-3.974, 10.365, 10.457], [-7.727, 10.941, 10.457], [-11.481, 11.517, 10.457], [-15.234, 12.093, 10.457], [-9.052, 14.396, 10.457], [-12.805, 14.972, 10.457], [0.368, 2.111, 8.732], [-0.957, 5.566, 8.732], [-4.71, 6.142, 8.732], [-8.463, 6.718, 8.732], [1.472, 8.446, 8.732], [-2.281, 9.022, 8.732], [-6.035, 9.597, 8.732], [-9.788, 10.173, 8.732], [-13.541, 10.749, 8.732], [-3.385, 2.687, 8.732], [-3.606, 12.476, 8.732], [-7.359, 13.052, 8.732], [-11.113, 13.628, 8.732], [-14.866, 14.204, 8.732], [-12.216, 7.294, 8.732], [-12.437, 17.083, 8.732], [-1.693, 1.344, 7.0], [-3.017, 4.799, 7.0], [-6.771, 5.374, 7.0], [-10.524, 5.95, 7.0], [-0.589, 7.678, 7.0], [-4.342, 8.254, 7.0], [-8.095, 8.83, 7.0], [-11.848, 9.405, 7.0], [-15.602, 9.981, 7.0], [-1.913, 11.133, 7.0], [-5.667, 11.709, 7.0], [-9.42, 12.285, 7.0], [-13.173, 12.86, 7.0], [0.736, 4.223, 7.0], [-10.745, 15.74, 7.0], [-14.498, 16.315, 7.0]]}, "structure_after_dft": {"cell_A": [[3.532, 9.213, 0.0], [-17.662, 9.213, 0.0], [0.0, 0.0, 30.37]], "symbols": ["Ge", "Ge", "S", "S", "Ge", "Ge", "S", "S", "Ge", "Ge", "S", "S", "Ge", "Ge", "S", "S", "Ge", "Ge", "S", "S", "Ge", "Ge", "S", "S", "Ge", "Ge", "S", "S", "Ge", "Ge", "S", "S", "Ge", "Ge", "S", "S", "Ge", "Ge", "S", "S", "Ge", "Ge", "S", "S", "Ge", "Ge", "S", "S", "Te", "Te", "Te", "Te", "Te", "Te", "Te", "Te", "Te", "Te", "Te", "Te", "Te", "Te", "Te", "Te", "Ti", "Ti", "Ti", "Ti", "Ti", "Ti", "Ti", "Ti", "Ti", "Ti", "Ti", "Ti", "Ti", "Ti", "Ti", "Ti", "Te", "Te", "Te", "Te", "Te", "Te", "Te", "Te", "Te", "Te", "Te", "Te", "Te", "Te", "Te", "Te", "Te", "Te", "Te", "Te", "Te", "Te", "Te", "Te", "Te", "Te", "Te", "Te", "Te", "Te", "Te", "Te", "Ti", "Ti", "Ti", "Ti", "Ti", "Ti", "Ti", "Ti", "Ti", "Ti", "Ti", "Ti", "Ti", "Ti", "Ti", "Ti", "Te", "Te", "Te", "Te", "Te", "Te", "Te", "Te", "Te", "Te", "Te", "Te", "Te", "Te", "Te", "Te"], "positions_A": [[-20.512, 15.936, 20.744], [-18.686, 18.161, 23.3], [-20.477, 16.56, 23.086], [-18.741, 18.81, 20.973], [-20.489, 20.422, 20.653], [-18.702, 22.745, 23.263], [-20.479, 21.14, 22.964], [-18.704, 23.48, 20.973], [-16.983, 15.944, 20.605], [-15.151, 18.163, 23.162], [-16.923, 16.548, 22.958], [-15.228, 18.848, 20.844], [-17.01, 20.446, 20.597], [-15.156, 22.778, 23.147], [-16.927, 21.162, 22.907], [-15.207, 23.519, 20.851], [-13.419, 11.265, 20.416], [-11.656, 13.568, 23.027], [-13.417, 11.959, 22.728], [-11.646, 14.243, 20.711], [-13.418, 15.892, 20.461], [-11.644, 18.182, 23.028], [-13.398, 16.559, 22.794], [-11.678, 18.873, 20.709], [-13.476, 20.475, 20.477], [-11.634, 22.793, 23.034], [-13.399, 21.179, 22.786], [-11.676, 23.504, 20.726], [-9.835, 11.236, 20.46], [-8.142, 13.539, 23.128], [-9.903, 11.94, 22.772], [-8.078, 14.204, 20.816], [-9.841, 15.822, 20.438], [-8.144, 18.196, 23.026], [-9.888, 16.571, 22.735], [-8.105, 18.852, 20.695], [-6.34, 6.658, 20.731], [-4.594, 8.969, 23.305], [-6.375, 7.362, 23.038], [-4.576, 9.583, 20.965], [-6.306, 11.208, 20.578], [-4.601, 13.518, 23.251], [-6.372, 11.923, 22.888], [-4.54, 14.213, 20.952], [-6.298, 15.806, 20.566], [-4.625, 18.199, 23.164], [-6.376, 16.576, 22.848], [-4.555, 18.814, 20.822], [-0.024, -0.053, 17.235], [-1.358, 3.398, 17.256], [-5.131, 3.984, 17.282], [-8.909, 4.577, 17.259], [1.073, 6.268, 17.214], [-2.691, 6.856, 17.251], [-6.472, 7.46, 17.248], [-10.229, 8.046, 17.222], [-13.957, 8.602, 17.213], [-0.25, 9.738, 17.266], [-4.032, 10.33, 17.262], [-7.8, 10.914, 17.221], [-11.542, 11.483, 17.194], [-15.274, 12.043, 17.211], [-9.124, 14.361, 17.208], [-12.853, 14.918, 17.186], [0.327, 2.072, 15.505], [-0.998, 5.521, 15.528], [-4.758, 6.11, 15.557], [-8.513, 6.697, 15.531], [1.44, 8.412, 15.524], [-2.319, 8.993, 15.552], [-6.08, 9.577, 15.528], [-9.835, 10.149, 15.485], [-13.586, 10.713, 15.475], [-3.424, 2.658, 15.548], [-3.646, 12.46, 15.555], [-7.398, 13.034, 15.508], [-11.15, 13.596, 15.467], [-14.904, 14.159, 15.478], [-12.258, 7.272, 15.491], [-12.47, 17.054, 15.488], [-1.734, 1.319, 13.821], [-3.056, 4.77, 13.836], [-6.793, 5.35, 13.838], [-10.539, 5.93, 13.802], [-0.622, 7.652, 13.837], [-4.363, 8.225, 13.845], [-8.11, 8.801, 13.809], [-11.872, 9.38, 13.775], [-15.639, 9.957, 13.782], [-1.942, 11.11, 13.849], [-5.678, 11.688, 13.828], [-9.432, 12.261, 13.785], [-13.203, 12.831, 13.771], [0.693, 4.192, 13.798], [-10.767, 15.72, 13.779], [-14.532, 16.294, 13.798], [0.0, 0.0, 10.53], [-1.325, 3.455, 10.53], [-5.078, 4.031, 10.53], [-8.831, 4.607, 10.53], [1.104, 6.334, 10.53], [-2.649, 6.91, 10.53], [-6.403, 7.486, 10.53], [-10.156, 8.062, 10.53], [-13.909, 8.638, 10.53], [-0.221, 9.789, 10.53], [-3.974, 10.365, 10.53], [-7.727, 10.941, 10.53], [-11.481, 11.517, 10.53], [-15.234, 12.093, 10.53], [-9.052, 14.396, 10.53], [-12.805, 14.972, 10.53], [0.368, 2.111, 8.825], [-0.957, 5.566, 8.825], [-4.71, 6.142, 8.825], [-8.463, 6.718, 8.825], [1.472, 8.446, 8.825], [-2.281, 9.022, 8.825], [-6.035, 9.597, 8.825], [-9.788, 10.173, 8.825], [-13.541, 10.749, 8.825], [-3.385, 2.687, 8.825], [-3.606, 12.476, 8.825], [-7.359, 13.052, 8.825], [-11.113, 13.628, 8.825], [-14.866, 14.204, 8.825], [-12.216, 7.294, 8.825], [-12.437, 17.083, 8.825], [-1.693, 1.344, 7.102], [-3.017, 4.799, 7.102], [-6.771, 5.374, 7.102], [-10.524, 5.95, 7.102], [-0.589, 7.678, 7.102], [-4.342, 8.254, 7.102], [-8.095, 8.83, 7.102], [-11.848, 9.405, 7.102], [-15.602, 9.981, 7.102], [-1.913, 11.133, 7.102], [-5.667, 11.709, 7.102], [-9.42, 12.285, 7.102], [-13.173, 12.86, 7.102], [0.736, 4.223, 7.102], [-10.745, 15.74, 7.102], [-14.498, 16.315, 7.102]]}}], "run_times": ["starting structure from the learned potential PET-MAD, 2 runs (118 to 144 atoms): 49 to 52 s each on 16 vCPUs (AMD EPYC).", "r²SCAN+rVV10 relaxation in our DFT code, 2 runs (118 to 144 atoms): 1,636 to 2,240 s each on 60 vCPUs (Intel Xeon).", "r²SCAN+rVV10 single point in our DFT code, 2 runs (118 to 144 atoms): 354 to 492 s each on 60 vCPUs (Intel Xeon).", "r²SCAN+rVV10 single points on the whole and its two parts in our DFT code, 2 runs (118 to 144 atoms): 393 to 677 s each on 60 vCPUs (Intel Xeon)."]}